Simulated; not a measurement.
{"formula": "Zr2CrNiIr2Al2", "space_group": "P-4m2", "property": "electric field gradients and quadrupole couplings", "method": {"name": "r²SCAN", "program": "our DFT code", "known_error": "These runs use our DFT code's usual PAW data, as the ground state did."}, "notes": ["The gradients are for atoms at rest. Vzz is the tensor's principal value of largest size. A coupling is the size of eQVzz/h, for the isotope's tabulated quadrupole moment Q (Stone, IAEA, INDC(NDS)-0833, 2021). A site's number counts its element's sites in the structure's order.", "Spin–orbit coupling is left out, which can move the gradients at and beside Ir. In our tests it moved some heavy elements' by next to nothing, and Bi's in Bi₂Se₃ by over half.", "The gradients are those of the magnetic state, whose order, uneven filling of the orbitals or slight distortion can give a site a gradient or an asymmetry that the structure's symmetry forbids. Where it makes a site's atoms differ, the largest is given. An NQR line leaves out the hyperfine field of that order, which would split it.", "The remaining notes are on the crystal's structure and ground state.", "r²SCAN puts the magnetic metals Cr, Fe and Co too low in energy beside many of their compounds, so one that has been made can seem unstable, most of all where that element is among its competing phases.", "r²SCAN can give a metal moments that are too large, or that the real one lacks, and can choose the wrong order."], "caution": "Some of these results are doubtful; see the notes after them.", "values": {"sites": {"Zr": {"Vzz_1e21_V_per_m2": -2.55, "asymmetry": 0.17, "isotope": "91Zr", "quadrupole_coupling_size_MHz": 10.8, "highest_NQR_line_MHz": 3.23}, "Cr": {"Vzz_1e21_V_per_m2": 0.52, "asymmetry": 0.0, "isotope": "53Cr", "quadrupole_coupling_size_MHz": 1.9, "highest_NQR_line_MHz": 0.952}, "Ni": {"Vzz_1e21_V_per_m2": -6.36, "asymmetry": 0.0, "isotope": "61Ni", "quadrupole_coupling_size_MHz": 24.9, "highest_NQR_line_MHz": 12.5}, "Ir1": {"Vzz_1e21_V_per_m2": 5.74, "asymmetry": 0.0, "Vzz_axis": "along c", "isotope": "191Ir", "quadrupole_coupling_size_MHz": 113, "highest_NQR_line_MHz": 56.6}, "Ir2": {"Vzz_1e21_V_per_m2": -1.22, "asymmetry": 0.0, "Vzz_axis": "along c", "isotope": "191Ir", "quadrupole_coupling_size_MHz": 24.1, "highest_NQR_line_MHz": 12.0}, "Al": {"Vzz_1e21_V_per_m2": -0.7, "asymmetry": 0.58, "isotope": "27Al", "quadrupole_coupling_size_MHz": 2.48, "highest_NQR_line_MHz": 0.704}}}, "structure": {"cell": {"a": 4.316, "c": 6.685}, "sites": [["Zr", "2g", 0, 0.5, 0.2558], ["Cr", "1a", 0, 0, 0], ["Ni", "1c", 0.5, 0.5, 0.5], ["Ir", "1b", 0.5, 0.5, 0], ["Ir", "1d", 0, 0, 0.5], ["Al", "2g", 0, 0.5, 0.7415]], "relaxed_in": "r²SCAN", "starting_structure": "a calculated one from the Open Quantum Materials Database"}, "ground_state": {"method": "r²SCAN", "program": "our DFT code", "energy_above_hull_meV_per_atom": 62, "magnetic_order": "ferrimagnetic"}, "notes_on_the_results": {"notes": ["At Ir2, a coarser mesh of k-points changes the gradient by 13%.", "By Löwdin's projections in our DFT code, Ir1's d orbitals hold 8.02 electrons, and dxy + dx²−y² − (dxz + dyz)/2 − dz² is −0.05, with z along the axis of Vzz; Ir2's d orbitals hold 8.04 electrons, and dxy + dx²−y² − (dxz + dyz)/2 − dz² is −0.03, with z along the axis of Vzz. These counts move charge from anions to cations, so they compare only between sites with like neighbours, and to about 0.03 electron. A positive imbalance makes Vzz more positive, but uneven p orbitals, which aren't counted, often outweigh it.", "The gradient at Ir1 and Ir2 is less sure than the known error says.", "The gradient at Ni is less sure than the known error says. In our repeats of gradients over 0.3 × 10²¹ V/m² that passed our other checks, our DFT code's and VASP's sizes differed by over a quarter at 17 of 48 sites of Ni, against 4% of the sites of most other elements.", "At Zr, Cr, Ni and Al, a coarser mesh of k-points may change the gradient by up to a quarter, or by 0.04 × 10²¹ V/m² where it is small."]}, "run_times": {"this_property": ["Our DFT code, r²SCAN single point with electric field gradients (8 atoms, 3,136 k-points, spin-polarised): 3.0 min on 4 vCPUs (Intel Xeon).", "Our DFT code, r²SCAN single point with electric field gradients on a coarser k-mesh as a check (8 atoms, 1,452 k-points, spin-polarised): 3.3 min on 4 vCPUs (Intel Xeon).", "Our DFT code, r²SCAN single point (8 atoms, 640 k-points, spin-polarised): 2.4 min on 4 vCPUs (Intel Xeon).", "Together these used 35 vCPU-minutes."]}}